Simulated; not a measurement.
{"formula": "Zr3Pd2PtAl3", "space_group": "P-62m", "property": "Bader charges", "method": {"name": "r²SCAN, with Bader's analysis of the density", "program": "our DFT code", "known_error": "In our tests on over 100 crystals, our DFT code's and VASP's mean charges of an element differed by 0.01 e in the median, and by about 0.3 e at most, in perchlorates, where our DFT code's match a calculation with all the electrons."}, "notes": ["A Bader charge is not an oxidation state: in a salt it's usually smaller, and in an alloy it also counts how the atoms share the space.", "Our own script averages the atoms' charges, and gives any maximum of the density on a bond between two like atoms of a non-metal or metalloid to those atoms.", "Electrons between the atoms, as in an electride, count as an atom's unless the density has a maximum there.", "The values leave out spin–orbit coupling."], "values": {"mean_charges_e": {"Zr": 1.64, "Pd": -2.49, "Pt": -3.67, "Al": 1.25}, "mean_basin_volumes_Å3": {"Zr": 14.4, "Pd": 26.9, "Pt": 32.1, "Al": 10.2}}, "structure": {"cell": {"a": 7.137, "c": 3.621}, "sites": [["Zr", "3f", 0.4016, 0, 0], ["Pd", "2d", "1/3", "2/3", 0.5], ["Pt", "1a", 0, 0, 0], ["Al", "3g", 0.7441, 0, 0.5]], "relaxed_in": "r²SCAN", "starting_structure": "a calculated one from the Open Quantum Materials Database"}, "ground_state": {"method": "r²SCAN", "program": "our DFT code", "energy_above_hull_meV_per_atom": 15, "magnetic_order": "none"}, "run_times": {"this_property": ["Our DFT code, r²SCAN single point with Bader charges (9 atoms, 686 k-points): 33 s on 4 vCPUs (AMD EPYC)."]}}